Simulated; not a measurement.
{"property": "migration barrier, by several methods", "host": "SiC", "host_structure": "4H", "defect": "interstitial Ga", "charge": 1, "unpaired_electrons": 0, "definition": "The highest point of the lowest path that was found on which the guest can travel without end in at least one direction, counted from the defect's lowest form (a form is a relaxed local minimum), at a fixed charge and spin. As for diffusion in equilibrium, the path needn't pass through that form, though a guest that starts there has to get out of it first. The guest may take a host atom's site while that atom stays beside it (within 3.3 Å for the lowest form, unless the path has a lower one, and about 4.7 Å on the way, or 0.3 Å more in the larger cell). It leaves out the energy to form the defect, and any trapping at others. That path is r²SCAN's, for travel within the (0 0 1) plane. A rough first look in r²SCAN tried the charges +3 and +1. This one was taken as the lowest of those over part of the gap. It needn't be the stable one at a given Fermi level.", "in_every_method": "The structures are r²SCAN's, in fixed supercells on the host's r²SCAN lattice, and the other methods' values are at those. A method shares the doubts of those that it builds on. There is no zero-point, thermal or spin–orbit term, and the two functionals have no added dispersion term. The values are for supercells with no spin polarisation, and a state with opposite moments on two parts of the defect can be lower. A charged cell has a uniform background, and no correction, which would nearly cancel in a barrier.", "check_against_measurements": "Only the two functionals were set against measurements of anything like this defect. The search can miss a lower form or path, which no later method would mend, and a measured barrier can include trapping or be along a harder direction.", "methods": [{"method": "r²SCAN", "program": "dft", "how": "Plane-wave PAW DFT, on the host's r²SCAN lattice, with the supercell fixed and all atoms free. Forms were relaxed from many starts and joined by climbing-image elastic bands, in r²SCAN at 420 eV, in 96 sites with one mean-value k-point. The search then went on from its low forms and hops in 400 sites with one mean-value k-point. In all it took 144 relaxations and 129 bands in r²SCAN. r²SCAN's barrier is from single points on the deciding structures, at 520 eV with 2×2×2 k-points. Those runs were made earlier, and aren't among the times below.", "known_error": "It missed 10 loosely measured barriers of interstitials, most in nitrides, by 0.43 eV on average (at worst 1.15 too low).", "barrier_eV": 1.76}, {"method": "HSE06", "program": "dft", "how": "r²SCAN's value, plus the change from r²SCAN to HSE06 in self-consistent single points, in 96 sites at 520 eV with one mean-value k-point.", "known_error": "With its own structures it did about as well as r²SCAN on those.", "barrier_eV": 1.79}, {"method": "RPA+ on r²SCAN's orbitals", "program": "dft", "how": "r²SCAN's value, plus the change from r²SCAN to exact exchange with random-phase correlation and a local short-range correction, evaluated once on r²SCAN's orbitals. That is for the whole cell of 96 sites at 500 eV, without the cores' correlation, at the one k-point (½, ½, 0).", "known_error": "It wasn't checked on this sort of defect, and was no nearer than r²SCAN to other guests' measured barriers. Another k-point moved its change by up to 0.24 eV in a test with a small gap, and by 0.03 or less in four others.", "barrier_eV": 1.76, "each_run_with_its_scf": ["24.2 minutes on 32 vCPUs, with 18 GiB", "14.2 minutes on 32 vCPUs, with 18 GiB"]}, {"method": "RPA+ on HSE06's orbitals", "program": "dft", "how": "HSE06's value, plus the change from HSE06 to exact exchange with random-phase correlation and a local short-range correction, evaluated once on HSE06's orbitals. That is for the whole cell of 96 sites at 500 eV, without the cores' correlation, at the one k-point (½, ½, 0).", "known_error": "It wasn't checked on this sort of defect, and was no nearer than r²SCAN to other guests' measured barriers. Other k-points moved its change by up to 0.05 eV in five hops in Si and Ge.", "barrier_eV": 1.77, "each_run_with_its_scf": ["33.5 minutes on 32 vCPUs, with 22 GiB", "37.1 minutes on 32 vCPUs, with 21 GiB"]}, {"method": "CCSD(T) embedded in RPA+", "program": "dft", "how": "The value in RPA+ on HSE06's orbitals, plus the change when coupled cluster with singles, doubles and perturbative triples replaces it for 76 electrons on and around 1 Ga, 2 Si and 8 C, in the same cell and at the same k-point. It keeps about 8 to 11 virtual natural orbitals for each occupied one, with an MP2 correction for more. The rest of the crystal stays in RPA+.", "known_error": "It wasn't checked on this sort of defect, and was no nearer than r²SCAN to other guests' measured barriers. A larger region or more virtual orbitals moved it by up to 0.03 eV in five simple closed-shell hops.", "barrier_eV": 1.79, "each_run_with_its_scf_and_rpa": ["139.7 minutes on 32 vCPUs, with 39 GiB", "135.1 minutes on 32 vCPUs, with 39 GiB"]}], "warnings_in_those_runs": {"correlation_precision": "With these settings, the correlated method runs partly below double precision."}, "structures": {"about": "r²SCAN's places in the smaller cell, in Å, of the atoms near the change, at the minimum and then at the saddle, where like atoms are paired by nearness. The saddle needn't lie beside the minimum, so the arrows needn't show a single hop, and an atom's periodic image may be nearer to the guest than the place that is shown. A star marks CCSD(T)'s region.", "unit_cell_ang": [[3.078, 0.0, 0.0], [-1.539, 2.665, 0.0], [0.0, 0.0, 10.077]], "supercell_ang": [[0.0, 0.0, 10.077], [0.0, 10.661, 0.0], [-9.233, -5.33, 0.0]], "atoms": ["Ga* 0.00 0.00 0.00 → -0.41 1.08 -2.13", "Si* 0.00 -1.96 -1.31 → 0.01 -0.31 -0.02", "Si* 0.00 1.58 -2.72 → 0.07 1.97 -4.06", "C* 1.55 2.44 -3.33 → 1.66 2.52 -3.42", "C* 0.00 1.70 -0.86 → -0.01 1.53 -0.42", "C* 0.00 -0.24 1.89 → 0.00 -0.28 1.80", "C* 1.61 -1.21 -0.82 → 1.53 -1.13 -0.77", "C* -1.61 -1.21 -0.82 → -1.53 -1.13 -0.79", "C* -1.55 2.44 -3.33 → -1.60 2.47 -3.36", "C* 0.00 -0.19 -3.36 → -0.03 -0.41 -3.32", "C* 0.00 -3.76 -0.78 → 0.00 -3.80 -0.79", "Si 1.55 2.43 -5.21 → 1.74 2.45 -5.42", "C 0.00 3.30 -5.84 → 0.01 3.32 -5.82", "Si -1.55 2.43 -5.21 → -1.68 2.41 -5.38", "Si -1.56 -1.14 -2.81 → -1.58 -1.23 -2.70", "Si 1.56 -1.14 -2.81 → 1.54 -1.17 -2.67", "Si 0.00 -3.78 -2.79 → 0.00 -3.81 -2.68", "Si 1.71 -3.00 -0.07 → 1.54 -2.92 -0.16", "Si -1.71 -3.00 -0.07 → -1.54 -2.92 -0.17", "Si 0.00 -0.23 -5.24 → -0.01 -0.12 -5.19", "C 1.56 0.66 -5.81 → 1.62 0.64 -5.89", "Si -1.54 2.47 -0.18 → -1.58 2.45 -0.06", "C 1.60 -2.95 -3.38 → 1.54 -2.93 -3.32", "C -1.60 -2.95 -3.38 → -1.56 -2.96 -3.33", "Si -3.07 1.54 -2.70 → -3.13 1.52 -2.70", "C -1.56 0.66 -5.81 → -1.62 0.62 -5.89", "Si 1.54 2.47 -0.18 → 1.56 2.44 -0.13", "Si -1.55 0.66 2.39 → -1.57 0.62 2.34", "Si 1.55 0.66 2.39 → 1.57 0.63 2.33", "Si 0.00 -2.02 2.38 → 0.00 -2.05 2.40", "C -3.05 1.53 -0.80 → -3.06 1.53 -0.80", "Si 1.54 4.21 -2.70 → 1.56 4.24 -2.70", "Si -1.54 4.21 -2.70 → -1.56 4.23 -2.67", "Si 3.07 1.54 -2.70 → 3.08 1.53 -2.71", "Si 3.10 -0.24 -0.16 → 3.08 -0.25 -0.18", "Si -3.10 -0.24 -0.16 → -3.09 -0.26 -0.18", "C 0.00 5.09 -3.33 → 0.00 5.08 -3.32", "C -3.10 -0.24 -3.34 → -3.08 -0.26 -3.33"]}, "run_times": ["r²SCAN single point, in the DFT code, 2 runs (97 atoms): 9 to 11 s each on 16 vCPUs (AMD EPYC).", "HSE06 single point, in the DFT code, 2 runs (97 atoms): 30 to 31 s each on 16 vCPUs (AMD EPYC).", "RPA+ single point, in the DFT code, 4 runs (97 atoms): 853 to 2,239 s each on 32 vCPUs (Intel Xeon).", "CCSD(T) within RPA+ single point, in the DFT code, 2 runs (97 atoms): 8,109 to 8,384 s each on 32 vCPUs (Intel Xeon)."]}